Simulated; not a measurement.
{"formula": "Ca3Rh4Sb4", "space_group": "Immm", "property": "electric field gradients and quadrupole couplings", "method": {"name": "r²SCAN", "program": "dft", "known_error": "In our tests on 74 crystals, 83 quadrupole couplings of various elements lay typically 10% from the measured ones, and within 25% four times in five, though small ones can be far off."}, "notes": ["The gradients are for atoms at rest. Vzz is the tensor's principal value of largest size. A coupling is the size of eQVzz/h, for the isotope's tabulated quadrupole moment Q (Stone, IAEA, INDC(NDS)-0833, 2021). A site's number counts its element's sites in the structure's order.", "Spin–orbit coupling is left out, which can move the gradients at and beside Sb. In our tests it moved some heavy elements' by next to nothing, and Bi's in Bi₂Se₃ by over half."], "caution": "Some of these results are doubtful; see the notes after them.", "values": {"sites": {"Ca1": {"Vzz_1e21_V_per_m2": -0.15, "asymmetry": 0.66, "isotope": "43Ca", "quadrupole_coupling_size_MHz": 0.15, "highest_NQR_line_MHz": 0.031}, "Ca2": {"Vzz_1e21_V_per_m2": 0.19, "asymmetry": 0.76, "isotope": "43Ca", "quadrupole_coupling_size_MHz": 0.191, "highest_NQR_line_MHz": 0.038}, "Rh": {"Vzz_1e21_V_per_m2": -2.72, "asymmetry": 0.01}, "Sb1": {"Vzz_1e21_V_per_m2": 22.3, "asymmetry": 0.64, "Vzz_axis": "along b (towards a neighbouring Sb)", "isotope": "121Sb", "quadrupole_coupling_size_MHz": 293, "highest_NQR_line_MHz": 82.3}, "Sb2": {"Vzz_1e21_V_per_m2": 3.53, "asymmetry": 0.58, "Vzz_axis": "along c", "isotope": "121Sb", "quadrupole_coupling_size_MHz": 46.4, "highest_NQR_line_MHz": 13.2}}}, "structure": {"cell": {"a": 4.367, "b": 7.421, "c": 14.263}, "sites": [["Ca", "2a", 0, 0, 0], ["Ca", "4j", 0.5, 0, 0.374], ["Rh", "8l", 0, 0.3027, 0.3215], ["Sb", "4h", 0, 0.2003, 0.5], ["Sb", "4i", 0, 0, 0.2202]], "relaxed_in": "r²SCAN", "starting_structure": "a calculated one from the Alexandria database"}, "ground_state": {"method": "r²SCAN", "program": "dft", "energy_above_hull_meV_per_atom": 65, "magnetic_order": "none"}, "notes_on_the_results": {"notes": ["By Löwdin's projections, Sb1's p orbital along the axis of Vzz holds 1.07 electrons, and the two across it 1.30 each on average; Sb2's p orbital along the axis of Vzz holds 1.16 electrons, and the two across it 1.15 each on average. These counts move charge from anions to cations, so they compare only between sites with like neighbours, and to about 0.03 electron. In our tests such counts followed large changes of a gradient, but not always those of about 10%.", "At Ca1, Ca2 and Rh, a coarser mesh of k-points may change the gradient by up to a quarter, or by 0.04 × 10²¹ V/m² where it is small."]}, "run_times": {"this_property": ["r²SCAN single point with electric field gradients, 2 runs (11 atoms): 10 s (432 k-points) and 16 s (960 k-points) on 16 vCPUs (AMD EPYC).", "r²SCAN single point (11 atoms, 432 k-points): 13 s on 16 vCPUs (AMD EPYC).", "Together these used 10 vCPU-minutes."]}}